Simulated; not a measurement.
{"formula": "NaCuZr2F11", "space_group": "P-1", "property": "relaxed structure and formation energy", "method": {"name": "r²SCAN", "program": "dft", "known_error": "On oxides and halides in our tests, it missed measured formation enthalpies by 0.07 eV per atom and volumes by 1% on average. Its competing phases and elements may have used one too. Put on one zero, their energies agreed within 0.13 meV per atom in nine of ten, but about one magnetic run in fifty ended in another state."}, "notes": ["The hull is built from a list of measured and predicted phases of these elements, in the same method. Most of those were relaxed by a learned potential and then loosely by DFT, which in a few left the potential's cell as it was.", "In our tests the cohesive energies of 22 transition metals missed by 0.4 eV per atom on average, and a compound carries its elements' errors in proportion.", "A label such as F1 counts that element's sites, in the structure's order.", "The formation energy is relative to bcc Na, fcc Cu, ω-Zr (lower in r²SCAN than its usual form) and F₂ molecules.", "Our list of phases has no other structure of this formula, so none was compared.", "r²SCAN can choose the wrong magnetic order, or give one to a crystal that really has none."], "caution": "Some of these results are doubtful; see the notes after them.", "structure": {"cell": {"a": 5.426, "b": 5.776, "c": 7.657, "alpha": 110.5, "beta": 96.31, "gamma": 106.27}, "sites": [["Na", "1a", 0, 0, 0], ["Cu", "1g", 0, 0.5, 0.5], ["Zr", "2i", 0.4853, 0.2679, 0.7636], ["F", "1f", 0.5, 0, 0.5], ["F", "2i", 0.1997, 0.9326, 0.7226], ["F", "2i", 0.2013, 0.3802, 0.6512], ["F", "2i", 0.2542, 0.5098, 0.3481], ["F", "2i", 0.2247, 0.8011, 0.1145], ["F", "2i", 0.3612, 0.3316, 0.0294]], "relaxed_in": "r²SCAN", "before_relaxation": {"source": "a calculated one from the Materials Project", "space_group": "P-1", "cell": {"a": 5.569, "b": 5.89, "c": 7.768, "alpha": 110.49, "beta": 96.15, "gamma": 105.98}, "sites": [["Na", "1a", 0, 0, 0], ["Cu", "1g", 0, 0.5, 0.5], ["Zr", "2i", 0.4842, 0.268, 0.763], ["F", "1f", 0.5, 0, 0.5], ["F", "2i", 0.1906, 0.9448, 0.7178], ["F", "2i", 0.222, 0.3999, 0.6503], ["F", "2i", 0.2408, 0.5163, 0.3415], ["F", "2i", 0.2486, 0.8221, 0.1136], ["F", "2i", 0.3469, 0.3392, 0.0239]]}}, "values": {"formation_energy_eV_per_atom": -3.476, "energy_above_hull_meV_per_atom": 13, "cohesive_energy_eV_per_atom": 5.21, "band_gap_eV": 1.57, "gap_is_direct": false, "least_direct_gap_eV": 1.59, "density_g_per_cm3": 3.78, "volume_Å3_per_atom": 13.99, "magnetic_order": "ferromagnetic", "kind_of_order_is_decided_in_this_method": false, "net_moment_μB_per_formula_unit": 1.0, "dimensions_of_bonding": 3, "is_polar": false, "nearest_neighbours_Å": {"Cu–F": 1.9, "Zr–F": 1.95, "Na–F": 2.2}, "neighbours": {"Na": "6 F (2 at 2.20, 2 at 2.25 and 2 at 2.45 Å) [2 more F at 3.02 Å]", "Cu": "6 F (2 at 1.90, 2 at 1.93 and 2 at 2.33 Å) [CuF₆ octahedron, uneven bonds, angles 84 to 96°]", "Zr": "7 F at 1.95 to 2.16 Å [ZrF₇ pentagonal bipyramid]", "F1": "2 Zr at 2.10 Å (180° apart)", "F2": "1 Zr at 2.01 Å, 1 Cu at 2.33 Å and 1 Na at 2.45 Å", "F3 and F4": "1 Cu at 1.90 to 1.93 Å and 1 Zr at 2.05 to 2.10 Å (Cu–F–Zr 147 to 164°)", "F5": "1 Zr at 1.95 Å and 1 Na at 2.20 Å", "F6": "2 Zr at 2.15 and 2.16 Å and 1 Na at 2.25 Å"}, "shortest_distances_of_other_pairs_Å": {"Zr–Zr": 3.63, "Na–Zr": 3.65, "Cu–Zr": 3.83, "Na–Cu": 3.91}, "lowest_mixture_of_other_formulas": [{"formula": "Na7Zr6F31", "space_group": "R3", "share_of_atoms": 0.419, "formation_energy_eV_per_atom": -3.775, "structure_is_from": "the Materials Project"}, {"formula": "ZrF4", "space_group": "P2_1/c", "share_of_atoms": 0.381, "formation_energy_eV_per_atom": -4.045, "structure_is_from": "the Materials Project"}, {"formula": "CuF2", "space_group": "P2_1/c", "share_of_atoms": 0.2, "formation_energy_eV_per_atom": -1.833, "structure_is_from": "the Materials Project"}], "energy_above_that_mixture_meV_per_atom": 13}, "notes_on_the_results": {"notes": ["DFT reaches this structure both by itself and after a learned potential has taken the relaxation's first steps. No distortion of lower symmetry was looked for, except any that an order of spins or orbitals brings, so the crystal may be unstable against one.", "The lowest orders that were compared lie within 1 meV per magnetic atom of each other, so in this method the crystal would order only below about 10 K, if at all, unless other pairs of spins couple more strongly.", "Through its 6 F, Na shares edges with 2 Zr, and corners with 2 Cu and 4 Zr. Through its 6 F, Cu shares corners with 2 Na and 6 Zr. Through its 7 F, Zr shares edges with 1 Na and 1 Zr, and corners with 2 Na, 3 Cu and 1 Zr.", "The magnetic order is undecided, since the lowest states are too close to rank with confidence.", "The band gap is indirect, from the zone-boundary point k = (0, 0, 0.5) to the zone-boundary point k = (0, 0.5, 0). Both edges of the gap belong to the minority spin. The least direct gap within one spin lies at Γ. Here k is in the reciprocal axes of the conventional cell.", "Without a U, the gap in r²SCAN of a compound with moments on an open d shell can be several times too narrow."]}, "run_times": {"relaxation_and_ground_state": ["r²SCAN single point, 19 runs (spin-polarised): from 7 s (15 atoms, 64 k-points, light settings) to 60 s (30 atoms, 120 k-points) on 16 vCPUs (AMD EPYC), summing to 4.7 min.", "r²SCAN single point (15 atoms, 60 k-points, light settings): 17 s on 4 vCPUs (Intel Xeon).", "r²SCAN relaxation, 2 runs (15 atoms, spin-polarised, 7 steps): 17 s (36 k-points) and 22 s (60 k-points) on 16 vCPUs (AMD EPYC).", "r²SCAN single point with band energies, 2 runs (15 atoms, 240 k-points, spin-polarised): 27 s (bands at 58 k-points) and 32 s (bands at 185 k-points) on 16 vCPUs (AMD EPYC).", "Together these used 1.7 vCPU-hours."]}}